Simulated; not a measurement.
{"formula": "Co4Pt", "space_group": "Imma", "property": "magnetocrystalline anisotropy and orbital moments", "method": {"name": "r²SCAN with spin–orbit coupling, in the projected form, by second variation, summed by tetrahedra, without the spins' canting", "program": "dft", "known_error": "On 20 ferromagnetic metals in our tests, given their measured structures and orders, it had the measured easy direction for 16 and the anisotropy constant within a factor of two for 10, but another order can reverse its sign. r²SCAN has no unique form for spins that can tilt. On 60 random magnets with small cells, in the DFT code but with smearing, older PAW data and coarser k-meshes, the spin–orbit part in its multicollinear form, which we trust less, differed from the projected form's by a median of 21%, and had the other sign for 6."}, "notes": ["The anisotropy field is 2K/M, the magnetic hardness is √(K/μ₀M²), and the bound on the energy product is for a coercivity as large as that field.", "With so heavy an element, second variation can be a third off a self-consistent result.", "The anisotropy is for 0 K, and includes the dipolar energy. We haven't tested the orbital moments against measurements.", "An element's sites are numbered as they come in the structure.", "The remaining notes are on the crystal's structure and ground state.", "r²SCAN puts the magnetic metals Cr, Fe and Co too low in energy beside many of their compounds, so one that has been made can seem unstable, most of all where that element is among its competing phases.", "r²SCAN can give a metal moments that are too large, or that the real one lacks, and can choose the wrong order."], "values": {"anisotropy_constant_MJ_per_m3": 1.02, "anisotropy_energy_meV_per_magnetic_atom": 0.095, "easy_axis": "a", "hard_axis": "b", "direction_is_clear_of_the_k_point_error": true, "anisotropy_field_T": 1.6, "magnetic_hardness_parameter": 0.72, "bound_on_the_energy_product_kJ_per_m3": 494, "spin_magnetisation_T": 1.58, "orbital_moments_μB": {"spins along a": {"Co1": 0.093, "Co2": 0.072, "Co3": 0.075, "Pt": 0.084}, "spins along c": {"Co1": 0.086, "Co2": 0.078, "Co3": 0.071, "Pt": 0.075}}}, "structure": {"cell": {"a": 3.917, "b": 5.07, "c": 11.961}, "sites": [["Co", "4a", 0, 0, 0], ["Co", "4e", 0, 0.25, 0.3895], ["Co", "8h", 0, 0.0155, 0.2003], ["Pt", "4e", 0, 0.25, 0.6067]], "relaxed_in": "r²SCAN", "starting_structure": "a calculated one from the Alexandria database"}, "ground_state": {"method": "r²SCAN", "program": "dft", "energy_above_hull_meV_per_atom": 50, "magnetic_order": "ferromagnetic"}, "notes_on_the_results": {"notes": ["Spin–orbit coupling is added to the collinear state by second variation. In r²SCAN the spin moments within atomic spheres are Co1 2.10, Co2 2.04, Co3 2.04, Pt 0.35 μB. The magnetic atoms are taken to be those of Co1, Co2 and Co3.", "The easiest direction is a. Spins along c cost 0.095 meV per magnetic atom more, and along b, the hardest, 0.210. The barrier between the first two is K = 1.02 MJ/m³, to within about 0.06 from the k-points and how they are summed.", "In meV per magnetic atom, the energy along c less that along a is made of +0.099 from spin–orbit coupling in second variation with smearing, −0.004 from removing the smearing and −0.001 from the dipolar fields between the atoms (without a sample's shape). Half the change in each element's spin–orbit energy is Co +0.029, Pt +0.043. That splits what two elements cause together equally between them, and would add up to the first part if second order were exact.", "Orbital moments are means over a site's atoms, projected on orthogonalised (Löwdin) atomic orbitals, in second variation, and positive where parallel to the atom's spin.", "The dipolar part is summed over the spin density of the run without spin–orbit coupling. It leaves out each atom's field on itself, taking an atom to be all the points that lie nearest to it.", "In its projected form, r²SCAN sees the spin density only along the direction that is being tested, so a tilt of the spins away from that direction has no exchange field. Symmetry lets the spins cant when they lie along some of these directions. The projected form leaves out the energy of that canting, which can exceed the whole anisotropy, and reverse its sign.", "The finest k-mesh has 10,368 points. The directions' energies are summed on it by tetrahedra, which have no smearing but converge more slowly with the k-mesh. The density, the spin and orbital moments and the elements' shares have a Gaussian smearing of 0.1 eV. The PAW data and the cutoff, of 627 eV, are the defaults of the DFT code."]}, "run_times": {"this_property": ["r²SCAN single point (10 atoms, 384 k-points, spin-polarised): 35 s on 8 vCPUs (Intel Xeon).", "NumPy and SciPy, dipolar sum over the spin density: 5 s on 8 vCPUs (Intel Xeon).", "r²SCAN single point with force-theorem magnetic anisotropy, continued from the converged state, 3 runs (10 atoms, 384 k-points, spin-polarised): from 76 s to 10 min (10,368-point k-mesh for the non-self-consistent bands) on 8 vCPUs (Intel Xeon), summing to 17 min.", "Together these used 2.4 vCPU-hours."]}}